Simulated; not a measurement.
{"formula": "Si3N4", "crystal": "β-Si3N4", "space_group": "P6_3/m", "property": "how much a point defect lowers the lattice thermal conductivity", "of": {"defect": "In on Si's site", "site": "6h (0.1754, 0.406, 0.25)", "charge": -1, "unpaired_electrons": 0, "guest's_distance_from_that_site_in_r²SCAN_Å": 0.1, "masses_amu": {"In": 114.8, "Si": 28.1}, "1e20_per_cm3_as_percent_of_the_atoms": 0.1}, "series": ["Defects on Si's site in β-Si3N4, at a charge of −1, as scatterers of heat", "In on Si's site in β-Si3N4, at each charge, as a scatterer of heat", "In on Si's site in different crystals, at a charge of −1, as a scatterer of heat"], "method": {"programs": "VASP 6.6.1 for the forces, phono3py 4.13 for three-phonon scattering and the Boltzmann equation, FourPhonon 1.3 for four-phonon scattering, and our own scripts for the sum over the three lowest branches, isotope scattering (by Tamura's formula), relaxations, force constants and T-matrix", "steps": ["The defect's spin and starting structure were taken from a separate search of ours in VASP, among several structures. By that search's energies in r²SCAN, set against HSE06's band edges, this is its stable charge for Fermi levels from 1.04 to 5.45 eV above the valence-band top, in a gap of 5.77 eV.", "It was relaxed in r²SCAN in supercells of 84 and 210 sites, and from r²SCAN's structure in HSE06 and in PBEsol in 84, each at that method's own lattice constants, in a uniform background charge. Its distances and stretching constants are given for the large supercell in r²SCAN, and for the small one in the other two.", "In each of those, force constants were calculated for the guest and its first neighbours, and for any far-moved or spin-bearing atoms and their neighbours, by moves of ±0.02 Å, with symmetry used for equivalent atoms. In r²SCAN's small supercell that was done for the nearest 17 atoms, out to about the second neighbours, and every method takes the outer ones' part from there. HSE06 and PBEsol take the change from the small supercell to the large one from r²SCAN. Further out, to about 9 Å, the change in the force constants comes from the defect's strain and the pure crystal's third-order constants.", "Each phonon's rate of scattering is the T-matrix's, which holds to all orders for one defect in an endless crystal (after Mingo and others, 2010). It's averaged over the defect's orientations, multiplied by the concentration, and added to the phonon's other rates. A rate that is given for a frequency is a weighted mean over the phonons within about 12% of it, each scaled to it as the fourth power (or within about 20% and as the square, for the pure crystal's). So near a sharp resonance it can be far from the rate at that very frequency. Mass and bonds interfere, so their separate parts don't add up to the whole. A resonance here is a frequency at which one scattering channel's phase shift rises through an odd multiple of π/2, where that channel scatters as strongly as it can. It may be sharp or very broad, and is counted only if the shift goes on by at least 0.1π before it falls back. The shifts are found with the crystal's spectrum smoothed over about 0.2% of its highest frequency, so a resonance that needs a sharper feature of that spectrum, such as a flat band's edge, isn't counted. In 200 tests on coarser grids of frequencies and wavevectors, 96% gave the same result within 3%. In the others the lowest resonance moved by up to 60%, or was found on only one grid.", "The pure crystal was relaxed in each method, at 0 K and with no thermal expansion. HSE06's was relaxed in r²SCAN with the hybrid's change in the forces and stress added, as found in a supercell of 84 atoms.", "Its harmonic force constants come from moving each atom by ±0.02 Å, in r²SCAN in a supercell of 210 atoms. HSE06's and PBEsol's are those, plus the method's own difference from r²SCAN in 84 atoms. Each supercell has one k-point, away from Γ, and a cutoff of 420 eV. The dipoles' long-range part has VASP's Born charges in PBEsol, and the electronic permittivity in r²SCAN from our DFT code. It's multiplied by 1.01 in HSE06 and 0.93 in PBEsol, as fitted to their distant force constants.", "Its third- and fourth-order constants were fitted to the forces in small, randomly shaken supercells, in r²SCAN and in PBEsol. HSE06 has no fit of its own. It takes r²SCAN's, with the third order multiplied by 1.01, the ratio of the two methods' cubic forces in one shaken supercell.", "The conductivity is the lattice's alone, with three-phonon, four-phonon and natural isotope scattering, and is a mean over directions unless one is named. Relaxation times were summed over a mesh of 1,701 wavevectors, except in the three lowest branches, which our own script summed over 6,000 distinct ones that crowd towards Γ. There the three- and four-phonon rates are interpolated, with the three-phonon ones near Γ calculated on meshes two and four times as fine. For longer waves than were calculated, both are taken to fall as the square of the frequency. What the full solution of the Boltzmann equation adds to the relaxation times' result was taken from a mesh of 275 wavevectors, and the tunnelling between branches was added."], "known_error": "This method missed our pass mark against measurements at 300 K. For 11 impurities that give few free carriers, r²SCAN's added thermal resistivity is typically off by a factor of 1.6, either way, where the mark was 1.5. The worst three are off by 2.5 to 3, and the conductivity itself typically by 22%. Of 21 pairs of their samples that differ clearly, 15 are in the right order. A twelfth impurity gave no result. It's much worse for dopants that give free carriers. For five in Si, 3C-SiC and GaN, the measured added resistivity is typically four times r²SCAN's, and can be far more, probably because the carriers' own scattering is left out. So these values aren't those of a crystal with that many free carriers. The change in the force constants is cut off beyond the nearest atoms, in every method alike. Against r²SCAN's own forces for a frozen sound wave, on ten dopants, that put the bonds' part of the scattering off by about 10% in the middle of the acoustic band, and by a typical factor of 1.5 (2.7 at worst) at the lowest frequencies tested, either way. Against published calculations of 12 defects, r²SCAN's added resistivity is within 40% for nine. For three shallow dopants it's about two to four times smaller than theirs, which we haven't explained."}, "results": {"r²SCAN": {"mean_conductivity_at_300_K_without_free_carriers_W_per_m_K": {"pure": 208, "1e17 per cm³": 207, "1e18 per cm³": 196, "1e19 per cm³": 146, "1e20 per cm³": 68.2, "1e21 per cm³": 26.0}, "defects_per_cm3_that_lower_it_by": {"a tenth": 1.9e+18, "half": 3.3e+19}, "with_1e20_defects_per_cm3": {"fall_at_300_K_percent": 67, "added_thermal_resistivity_at_300_K_m_K_per_kW": 9.9, "conductivity_at_300_K_with_part_of_the_scattering_W_per_m_K": {"the change of mass alone": 91.5, "the change of the bonds alone": 103}, "other_conductivities_W_per_m_K": {"across c, at 300 K": {"pure": 143, "with_defects": 52.7}, "along c, at 300 K": {"pure": 337, "with_defects": 99.3}, "at 200 K": {"pure": 395, "with_defects": 95.6}, "at 400 K": {"pure": 137, "with_defects": 55.0}, "at 600 K": {"pure": 80.8, "with_defects": 40.7}, "with boundaries that limit free paths to 20 nm, at 300 K": {"pure": 25.1, "with_defects": 16.4}, "with boundaries that limit free paths to 100 nm, at 300 K": {"pure": 66.8, "with_defects": 28.0}, "with boundaries that limit free paths to 1000 nm, at 300 K": {"pure": 143, "with_defects": 40.2}}, "below_which_half_of_the_heat_is_carried_by_relaxation_times_at_300_K": {"frequency_THz": {"pure": 5.0}, "free_path_nm": {"pure": 260}}, "mean_scattering_rates_of_phonons_at_300_K_per_ns": {"2 THz": {"by_the_defects": 5.2, "by_their_mass_alone": 1.6, "by_their_bonds_alone": 0.9, "in_the_pure_crystal": 5.8}, "3 THz": {"by_the_defects": 190, "by_their_mass_alone": 15, "by_their_bonds_alone": 13, "in_the_pure_crystal": 13}, "4 THz": {"by_the_defects": 490, "by_their_mass_alone": 59, "by_their_bonds_alone": 23, "in_the_pure_crystal": 17}, "6 THz": {"by_the_defects": 130, "by_their_mass_alone": 190, "by_their_bonds_alone": 190, "in_the_pure_crystal": 37}, "8 THz": {"by_the_defects": 170, "by_their_mass_alone": 91, "by_their_bonds_alone": 170, "in_the_pure_crystal": 52}, "12 THz": {"by_the_defects": 140, "by_their_mass_alone": 65, "by_their_bonds_alone": 120, "in_the_pure_crystal": 86}}}, "lowest_resonance": {"frequency_THz": 3.5}, "the_guest's_neighbours": [{"to": "3 N", "distance_Å": 2.02, "stretching_constant_eV_per_Å2": 14.9}, {"to": "1 N", "distance_Å": 2.04, "stretching_constant_eV_per_Å2": 13.7}], "Si's_neighbours_in_the_pure_crystal": [{"to": "4 N", "distance_Å": 1.73, "stretching_constant_eV_per_Å2": 15.8}], "principal_stiffnesses_against_moving_that_atom_alone_eV_per_Å2": {"In": [21.0, 24.3, 29.5], "Si in the pure crystal": [33.6, 36.5, 38.8]}}, "HSE06": {"mean_conductivity_at_300_K_without_free_carriers_W_per_m_K": {"pure": 207, "1e17 per cm³": 206, "1e18 per cm³": 195, "1e19 per cm³": 147, "1e20 per cm³": 68.6, "1e21 per cm³": 26.2}, "defects_per_cm3_that_lower_it_by": {"a tenth": 1.9e+18, "half": 3.4e+19}, "with_1e20_defects_per_cm3": {"fall_at_300_K_percent": 67, "added_thermal_resistivity_at_300_K_m_K_per_kW": 9.8, "conductivity_at_300_K_with_part_of_the_scattering_W_per_m_K": {"the change of mass alone": 91.4, "the change of the bonds alone": 104}, "other_conductivities_W_per_m_K": {"across c, at 300 K": {"pure": 143, "with_defects": 53.1}, "along c, at 300 K": {"pure": 336, "with_defects": 99.4}, "at 200 K": {"pure": 391, "with_defects": 95.6}, "at 400 K": {"pure": 137, "with_defects": 55.4}, "at 600 K": {"pure": 81.0, "with_defects": 41.1}, "with boundaries that limit free paths to 20 nm, at 300 K": {"pure": 25.3, "with_defects": 16.6}, "with boundaries that limit free paths to 100 nm, at 300 K": {"pure": 67.2, "with_defects": 28.3}, "with boundaries that limit free paths to 1000 nm, at 300 K": {"pure": 143, "with_defects": 40.7}}, "below_which_half_of_the_heat_is_carried_by_relaxation_times_at_300_K": {"frequency_THz": {"pure": 5.0}, "free_path_nm": {"pure": 260}}, "mean_scattering_rates_of_phonons_at_300_K_per_ns": {"2 THz": {"by_the_defects": 4.9, "by_their_mass_alone": 1.6, "by_their_bonds_alone": 0.82, "in_the_pure_crystal": 6.0}, "3 THz": {"by_the_defects": 170, "by_their_mass_alone": 15, "by_their_bonds_alone": 12, "in_the_pure_crystal": 13}, "4 THz": {"by_the_defects": 490, "by_their_mass_alone": 59, "by_their_bonds_alone": 21, "in_the_pure_crystal": 17}, "6 THz": {"by_the_defects": 130, "by_their_mass_alone": 190, "by_their_bonds_alone": 180, "in_the_pure_crystal": 37}, "8 THz": {"by_the_defects": 170, "by_their_mass_alone": 90, "by_their_bonds_alone": 170, "in_the_pure_crystal": 53}, "12 THz": {"by_the_defects": 140, "by_their_mass_alone": 65, "by_their_bonds_alone": 120, "in_the_pure_crystal": 86}}}, "lowest_resonance": {"frequency_THz": 3.5}, "the_guest's_neighbours": [{"to": "3 N", "distance_Å": 2.01, "stretching_constant_eV_per_Å2": 15.0}, {"to": "1 N", "distance_Å": 2.03, "stretching_constant_eV_per_Å2": 13.7}], "Si's_neighbours_in_the_pure_crystal": [{"to": "4 N", "distance_Å": 1.73, "stretching_constant_eV_per_Å2": 16.1}], "principal_stiffnesses_against_moving_that_atom_alone_eV_per_Å2": {"In": [21.1, 24.4, 29.6], "Si in the pure crystal": [33.9, 37.0, 39.3]}}, "PBEsol": {"mean_conductivity_at_300_K_without_free_carriers_W_per_m_K": {"pure": 165, "1e17 per cm³": 164, "1e18 per cm³": 156, "1e19 per cm³": 120, "1e20 per cm³": 57.2, "1e21 per cm³": 21.7}, "defects_per_cm3_that_lower_it_by": {"a tenth": 2.3e+18, "half": 3.9e+19}, "with_1e20_defects_per_cm3": {"fall_at_300_K_percent": 65, "added_thermal_resistivity_at_300_K_m_K_per_kW": 11, "conductivity_at_300_K_with_part_of_the_scattering_W_per_m_K": {"the change of mass alone": 77.3, "the change of the bonds alone": 84.5}, "other_conductivities_W_per_m_K": {"across c, at 300 K": {"pure": 113, "with_defects": 43.9}, "along c, at 300 K": {"pure": 267, "with_defects": 83.8}, "at 200 K": {"pure": 306, "with_defects": 78.0}, "at 400 K": {"pure": 110, "with_defects": 46.4}, "at 600 K": {"pure": 65.5, "with_defects": 34.4}, "with boundaries that limit free paths to 20 nm, at 300 K": {"pure": 23.3, "with_defects": 15.4}, "with boundaries that limit free paths to 100 nm, at 300 K": {"pure": 59.0, "with_defects": 25.6}, "with boundaries that limit free paths to 1000 nm, at 300 K": {"pure": 118, "with_defects": 36.1}}, "below_which_half_of_the_heat_is_carried_by_relaxation_times_at_300_K": {"frequency_THz": {"pure": 4.9}, "free_path_nm": {"pure": 210}}, "mean_scattering_rates_of_phonons_at_300_K_per_ns": {"2 THz": {"by_the_defects": 7.6, "by_their_mass_alone": 2.0, "by_their_bonds_alone": 1.3, "in_the_pure_crystal": 7.8}, "3 THz": {"by_the_defects": 230, "by_their_mass_alone": 18, "by_their_bonds_alone": 14, "in_the_pure_crystal": 17}, "4 THz": {"by_the_defects": 440, "by_their_mass_alone": 73, "by_their_bonds_alone": 27, "in_the_pure_crystal": 21}, "6 THz": {"by_the_defects": 160, "by_their_mass_alone": 160, "by_their_bonds_alone": 200, "in_the_pure_crystal": 45}, "8 THz": {"by_the_defects": 170, "by_their_mass_alone": 80, "by_their_bonds_alone": 170, "in_the_pure_crystal": 66}, "12 THz": {"by_the_defects": 130, "by_their_mass_alone": 61, "by_their_bonds_alone": 100, "in_the_pure_crystal": 110}}}, "lowest_resonance": {"frequency_THz": 3.4}, "the_guest's_neighbours": [{"to": "3 N", "distance_Å": 2.02, "stretching_constant_eV_per_Å2": 14.3}, {"to": "1 N", "distance_Å": 2.04, "stretching_constant_eV_per_Å2": 12.9}], "Si's_neighbours_in_the_pure_crystal": [{"to": "4 N", "distance_Å": 1.74, "stretching_constant_eV_per_Å2": 15.6}], "principal_stiffnesses_against_moving_that_atom_alone_eV_per_Å2": {"In": [19.5, 23.3, 27.9], "Si in the pure crystal": [31.8, 35.1, 37.2]}}}, "agreement": "At 300 K, 1e20 of these defects per cm³ lower the mean conductivity by 67% in r²SCAN, 67% in HSE06 and 65% in PBEsol. So the methods agree closely on the added resistivity, whose largest value is 1.17 times the smallest. Beside that of the Si that it replaces, the guest's mean stiffness is 31% lower in r²SCAN, 32% lower in HSE06 and 32% lower in PBEsol. In every method the changes of mass and of the bonds scatter about equally. The lowest resonance is at 3.5 THz in r²SCAN, 3.5 THz in HSE06 and 3.4 THz in PBEsol.", "structure": {"host": {"cell_in_Å": {"r²SCAN": {"a": 7.605, "c": 2.906}, "HSE06": {"a": 7.598, "c": 2.902}, "PBEsol": {"a": 7.626, "c": 2.911}}, "sites_in_r²SCAN": [["Si", "6h", 0.1754, 0.406, 0.25], ["N", "2c", 0.3333, 0.6667, 0.25], ["N", "6h", 0.3303, 0.299, 0.25]], "starting_structure": "a measured one from the Crystallography Open Database"}, "the_guest's_place_in_r²SCAN_as_fractions_of_the_cell": [0.165, 0.409, 0.25], "nearby_atoms_in_r²SCAN_in_Å_from_the_guest_with_x_along_a_and_y_in_the_plane_of_a_and_b": [["In", 0.0, 0.0, 0.0], ["N", -0.87, -0.59, 1.72], ["N", -0.87, -0.59, -1.72], ["N", 0.34, 2.0, 0.0], ["N", 1.87, -0.8, 0.0], ["Si", 0.08, -0.05, -2.97], ["Si", 0.08, -0.05, 2.97], ["N", -2.46, 1.7, 0.0], ["Si", -1.1, 2.82, 0.0], ["Si", -2.2, -1.57, 1.51], ["Si", -2.2, -1.57, -1.51], ["Si", 1.93, 2.47, 0.0], ["Si", 2.56, -1.19, 1.46], ["Si", 2.56, -1.19, -1.46], ["N", -2.12, -2.47, 0.0], ["N", 0.29, 1.68, -2.91], ["N", 0.29, 1.68, 2.91]]}, "notes": {"on all the methods": ["These values are for this defect alone, spread at random, with no clusters or precipitates. The higher concentrations may be far more than the crystal can dissolve.", "A charged defect comes with free carriers or with other defects that balance its charge, and their own scattering is left out, as is any heat that carriers conduct. For a shallow dopant, the free carriers can scatter more than the dopant does.", "The charge's pull on the ions is included only within the supercell. In 16 tests in r²SCAN, carrying it on to 11 Å by Coulomb's law typically raised the added resistivity by about 10% (from −4 to +21%), so it's probably a little low here, unless other charges screen that pull. The rates at the lowest frequencies typically rose by half, and at most nearly threefold, while some others fell. In 56 more tests it moved the lowest resonance by over 10% in about a tenth, and at most by a factor of two.", "In r²SCAN the defect has less symmetry in the small supercell than in the large one. So where HSE06 and PBEsol split neighbours or stiffnesses that are alike in r²SCAN, that's probably their small supercell's doing.", "Spin–orbit coupling is left out.", "In r²SCAN, the added resistivity at 1e20 per cm³ changes by 1.5% without the finest mesh of wavevectors, by relaxation times, and by 1.1% if the second neighbours' own force constants come from the strain alone.", "Our conductivity of pure β-Si3N4 is about twice the measured one in r²SCAN and HSE06, and 1.5 times in PBEsol. Li and others (1999) found 69 W/(m K) across c and 180 along it, in single grains of a ceramic, and Tatsumi, Togo and Tanaka (arXiv:1612.08480), who quote that, calculated nearly the same. We haven't explained the gap, though fresh force constants in PBEsol gave our own value again within 5%. So our conductivities, and the shares by which defects lower them, may be much too high.", "The pure crystal's own force constants and scattering rates were calculated once beforehand, in 600 core-hours, which the runs below leave out.", "VASP prints its BRMIX warning once in a charged cell's first, rough run, since that starts from neutral atoms' density. That one is harmless."]}, "run_times": ["r²SCAN relaxation in VASP (84 atoms): 293 s on 16 vCPUs (AMD EPYC).", "r²SCAN force constants in VASP, 3 runs (84 atoms): 629 to 3,270 s each on 16 vCPUs (AMD EPYC, Intel Xeon).", "the change in the force constants, and the supercell's stability, 4 runs: 2 s each on 4 vCPUs (AMD EPYC, Intel Xeon).", "r²SCAN relaxation in VASP (210 atoms): 1,033 s on 32 vCPUs (AMD EPYC).", "r²SCAN force constants in VASP, 4 runs (210 atoms): 955 to 2,199 s each on 32 vCPUs (AMD EPYC, Intel Xeon).", "the T-matrix, and the Boltzmann equation in phono3py, 3 runs: 146 to 328 s each on 16 vCPUs (AMD EPYC, Intel Xeon).", "the scattering's phase shifts, for any resonances, 3 runs: 63 to 73 s each on 16 vCPUs (AMD EPYC, Intel Xeon).", "HSE06 relaxation in VASP (84 atoms): 630 s on 16 vCPUs (AMD EPYC).", "HSE06 force constants in VASP, 3 runs (84 atoms): 1,287 to 1,459 s each on 16 vCPUs (AMD EPYC, Intel Xeon).", "PBEsol relaxation in VASP (84 atoms): 157 s on 16 vCPUs (AMD EPYC).", "PBEsol force constants in VASP (84 atoms): 759 s on 16 vCPUs (Intel Xeon)."]}